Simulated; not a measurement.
{"property": "adsorption energy", "adsorbate": "EtNH2", "adsorbate_name": "ethylamine", "adsorbate_formula": "C2H7N", "surface": "Ru(0001), with a full layer of H in fcc hollows", "series": ["Adsorption of ammonia and the primary amines, RNH2, on Ru(0001), with a full layer of H in fcc hollows, changing the group R", "Adsorption of ethyl compounds, EtX, on Ru(0001), with a full layer of H in fcc hollows, changing the head group X", "Adsorption of EtNH2 on Ru(0001), changing how the surface is ended"], "definition": "The energy of the slab with one adsorbate, less those of the relaxed clean slab and the free adsorbate, so that a negative one means binding. It has no zero-point, thermal or spin–orbit term.", "method": "Plane-wave PAW DFT, with a dipole correction and Gaussian smearing of 0.2 eV, extrapolated to none. r²SCAN+rVV10 relaxed the slabs at a cutoff of 570 eV with a shifted 2×2 mesh, and their energies are single points with a shifted 3×3 mesh. rev-vdW-DF2 and vdW-DF2 each relaxed the lowest structure and its references again, with no search of its own (so a looser form may be lower in it) and with the slab scaled to its own lattice, at 510 eV (570 for vdW-DF2). The free adsorbate is in a box, at Γ with 0.01 eV of smearing, relaxed from a conformer that the learned potential OrbMol chose. The DFT code's cutoffs are the middle of a smooth edge, and its single points have its search for lower electronic states. The slab's runs have no spin.", "slab": "The slab was cut from the bulk crystal, with 4 atomic layers. The lowest 2 are held at the bulk's places. Its cell has 64 Ru and 16 H, and one adsorbate on one side, which is 0.99 per nm².", "search": "The learned potential PET-MAD with D3 and another learned potential proposed poses from 240 starts and 48 further moves. DFT took a few steps in 10 trials, and went on to relax 6. The search was for the whole molecule, and didn't look for its reactions, whose products may lie much lower. Starts were put in contact, so a barrier may lie between the gas and a structure here.", "known_errors": "This sort of face wasn't checked against measurements. On others r²SCAN+rVV10 mostly bound small adsorbates too strongly, with mean errors of 23% for atoms, radicals and CO on bare metals, 31% for other molecules there and 41% on bare conducting compounds. Against the RPA on its own structures, on Cu, Ru, Mo and TiN, r²SCAN+rVV10 bound molecules more strongly by 0.42 eV on average (44%, in 38 cases), and atoms and radicals by 0.45 eV (12%, in 17). rev-vdW-DF2 did so by 21% and 13%. In 70 random cases, two searches that were at least as thorough as this one differed by over 0.05 eV in five (by up to 1.2 eV, or about 50%), and in a sixth only one of them found a minimum with the molecule whole. So a lower structure is missed in a few per cent or more. In 25 cases, 1.3 to 2 times the area moved the energy by 0.02 eV on average (1%), and 0.19 at most. On ten metallic faces two more held layers moved CO's and O's energies by 0.06 eV on average (2%), and by 0.13 at most.", "adsorption_energy_eV": {"r²SCAN+rVV10": -0.65, "rev-vdW-DF2": -0.56, "vdW-DF2": -0.4}, "agreement": "The 3 functionals agree on the sign. They span 0.25 eV, or 38% of r²SCAN+rVV10's value.", "log10_of_the_desorption_rate_per_s": {"about": "Only an estimate, which takes the binding energy for the barrier. Its prefactor of 1e16 per second is assumed, and could be off by two or three powers of ten. Each 0.1 eV of error in the energy is about another, and r²SCAN+rVV10 mostly binds too strongly, so the true rate is probably higher, and may lie outside the range. A reaction may come first.", "150 °C": {"r²SCAN+rVV10": 8, "range_over_the_functionals": [8, 11]}, "300 °C": {"r²SCAN+rVV10": 10, "range_over_the_functionals": [10, 12]}}, "in_r²SCAN+rVV10": {"geometry": {"about": "A bond here is a distance within 0.4 Å of the sum of two covalent radii, or 0.3 Å with H.", "binding": "Its N is bonded to 1 Ru of the surface.", "bonds_to_the_surface": {"adsorbate N (which had bonds to 1 C and 2 H) to surface Ru (which had 3 H among its neighbours)": {"ang": [2.38], "bond_index_ICOBI": [0.25]}}, "height_of_its_lowest_N_over_the_outermost_Ru_ang": 2.49, "angles_free_and_adsorbed_deg": {"at its bonded N": [[106.4, 109.8, 110.5], [106.8, 110.2, 110.2]]}, "largest_move_in_the_slab_but_for_H_ang": {"Ru": 0.12}, "shortest_distance_to_its_periodic_images_ang": 7.9}, "parts_of_the_energy_eV": {"straining_the_slab": 0.24, "straining_the_adsorbate": 0.01, "joining_the_two_in_those_shapes": -0.9}, "rVV10's_term_within_the_whole_eV": -0.31, "bader_charges_e": {"net_on_the_adsorbate's_atoms": 0.16, "at_its_closest_bonds_before_and_after": {"adsorbate N (which had bonds to 1 C and 2 H)": [-1.04, -1.04], "surface Ru (which had 3 H among its neighbours)": [0.21, 0.33]}}, "dipole_of_the_free_adsorbate_debye": 1.26, "work_function_clean_and_covered_eV": [5.08, 3.97], "d_band_centre_of_the_clean_site_from_the_fermi_level_eV": {"Ru": -1.82}, "other_relaxed_structures": [{"binding": "Its N is bonded to 1 Ru of the surface.", "closest_bonds": ["adsorbate N (which had bonds to 1 C and 2 H) to surface Ru (which had 3 H among its neighbours), 2.42 Å"], "energy_from_the_same_zero_eV": -0.61}, {"binding": "No atom of it is within bonding distance of the surface, and it has no ordinary hydrogen bond.", "energy_from_the_same_zero_eV": -0.41}, {"binding": "It has become C2H8N (with H from the slab, with no bond to the surface). Within the slab 3 Ru–H bonds opened.", "energy_from_the_same_zero_eV": -0.4}], "structure": {"about": "In Å, from the slab's nearest atom, with z along the outward normal.", "cell_ang": [[10.788, 0.0, 0.0], [-5.394, 9.343, 0.0], [0.0, 0.0, 28.0]], "adsorbate": ["C -2.25 1.31 3.82", "C -2.52 1.46 2.33", "N -1.46 0.85 1.50", "H -1.31 1.79 4.10", "H -3.05 1.77 4.40", "H -2.20 0.26 4.11", "H -3.46 0.99 2.05", "H -2.59 2.51 2.05", "H -1.38 -0.14 1.71", "H -0.56 1.27 1.71"], "nearest_atoms_of_the_slab": ["H 0.00 0.00 0.00", "H -1.53 2.62 0.00", "H -3.04 0.02 0.00", "Ru -1.54 0.89 -0.87", "H -4.22 2.44 0.04", "H 1.12 2.43 0.06", "H -1.54 -2.19 0.06", "H -2.90 4.79 0.04", "H -5.60 0.11 0.04", "Ru -2.90 3.24 -1.00", "Ru -4.25 0.89 -1.00", "Ru 1.17 0.89 -1.00", "Ru -0.19 -1.46 -1.00", "Ru -0.18 3.24 -0.99", "Ru -2.90 -1.46 -0.99", "H 2.52 0.11 0.04", "H 1.16 -2.24 0.04", "H -0.18 4.78 0.05", "H -4.23 -2.24 0.05"]}}, "as_the_other_functionals_relaxed_it": {"rev-vdW-DF2": {"lattice_longer_by_percent": 0.5, "bond_from_its_N_to_Ru_ang": 2.41}, "vdW-DF2": {"lattice_longer_by_percent": 3.6, "binding": "Its N is near enough to the surface's Ru for a long or partial bond.", "distance_from_its_N_to_Ru_ang": 2.6}}, "orbital_levels_from_the_vacuum_eV": {"about": "An empty level within 1.2 eV of the vacuum is left out.", "r²SCAN+rVV10": {"free_adsorbate": {"highest_filled": -5.68}}}, "runs_below": "They are those on the slab with its adsorbate, and any that ran out of memory. The references' had like inputs, and are left out with their warnings. The first steps were stopped after six on purpose, which the DFT code can call a failure.", "run_times": ["relaxations with a learned potential, and not DFT (90 atoms): 28 s on one shared H100.", "search for poses with the learned potential PET-MAD-S 1.6.0 and D3 (90 atoms): 945 s on 16 vCPUs (AMD EPYC).", "r²SCAN+rVV10 first steps from several poses in the DFT code, 3 runs (90 atoms): 816 to 2,405 s each on 8 vCPUs (AMD EPYC, Intel Xeon).", "r²SCAN+rVV10 relaxation, 4 runs (90 atoms): 112 to 459 s each on 8 vCPUs (AMD EPYC, Intel Xeon).", "r²SCAN+rVV10 single point, 4 runs (90 atoms): 686 to 2,127 s each on 8 vCPUs (Intel Xeon).", "rev-vdW-DF2 relaxation (90 atoms): 210 s on 8 vCPUs (Intel Xeon).", "rev-vdW-DF2 single point (90 atoms): 165 s on 8 vCPUs (Intel Xeon).", "vdW-DF2 relaxation (90 atoms): 652 s on 8 vCPUs (AMD EPYC).", "vdW-DF2 single point (90 atoms): 125 s on 8 vCPUs (AMD EPYC)."]}